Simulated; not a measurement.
{"formula": "BaHgS2", "space_group": "Pmc2_1", "property": "an insulator's quasiparticle gap, as photoemission measures it", "method": {"name": "a repeat of G₀W₀, starting from the crystal as relaxed in r²SCAN+rVV10", "program": "VASP 6.6.1", "settings": {"start": "r²SCAN"}, "as_run": ["G₀W₀ was repeated only on a coarser k-mesh and with the smaller bases, with no estimate of the repeat's own error. The corrections for finer meshes and for the largest basis are our DFT code's in both results, and are unchecked."], "by_quantity": ["band gap, least direct gap: G₀W₀ from r²SCAN"], "the_first_calculation_in_general": "One step of many-body perturbation theory corrects a starting functional's band edges for screened exchange and correlation. Excitons, phonons and spin–orbit coupling, which usually lower absorption edges, are left out. Started from r²SCAN it averaged 0.1 eV above 24 simple solids' measured gaps, and started from HSE06 0.3, scattering by 0.2. From r²SCAN, shallow filled d levels left gaps too narrow, by 1.4 eV in CuCl and 0.5 in ZnO, probably partly because our basis is incomplete. Our DFT code calculates the quasiparticle levels. Our own scripts extrapolate them in plane waves and k-points, interpolate the corrections onto the crystal's denser bands, and for heavy atoms may estimate spin–orbit coupling from its effect in r²SCAN."}, "caution": "Some of these results are doubtful; see the notes after them.", "structure": {"cell": {"a": 4.218, "b": 14.363, "c": 7.337}, "sites": [["Ba", "2a", 0, 0.1015, 0], ["Ba", "2a", 0, 0.3911, 0.3221], ["Hg", "2b", 0.5, 0.142, 0.5035], ["Hg", "2b", 0.5, 0.3523, 0.8395], ["S", "2a", 0, 0.2234, 0.6155], ["S", "2b", 0.5, 0.0159, 0.2745], ["S", "2b", 0.5, 0.262, 0.1067], ["S", "2b", 0.5, 0.4688, 0.6142]], "relaxed_in": "r²SCAN+rVV10", "starting_structure": "a measured one from the Crystallography Open Database"}, "values": {"band_gap_by_G₀W₀_from_r²SCAN_in_eV": 2.31, "least_direct_gap_by_G₀W₀_from_r²SCAN_in_eV": 2.37, "excess_of_the_least_direct_gap_over_the_band_gap_by_G₀W₀_from_r²SCAN_in_eV": 0.06}, "notes_on_the_results": {"notes": ["VASP repeated G₀W₀ from r²SCAN on the ground state's structure, with its own PAW files, on 2 k-points. A band edge lies off that mesh, so the two codes are taken to differ there as they do on it. VASP also repeated the runs that extrapolate the basis, up to a cutoff of 165 eV in the screening, on a coarse mesh. The corrections for finer meshes and higher cutoffs are our DFT code's.", "Band gap by G₀W₀: 2.31 eV with VASP's runs in place of those of our DFT code, against 2.23 from our DFT code alone. The least direct gap is 2.37 eV, against 2.29.", "G₀W₀ was repeated only on a coarser k-mesh and with the smaller bases, with no estimate of the repeat's own error. The corrections for finer meshes and for the largest basis are our DFT code's in both results, and are unchecked."]}, "run_times": {"this_calculation": ["VASP, G₀W₀@r²SCAN quasiparticle energies with their ground state, 2 runs (16 atoms, 2 k-points): 12 min (1,168 bands, 105 eV screening cutoff) and 20 min (1,088 bands, 100 eV screening cutoff) on 16 vCPUs.", "VASP, G₀W₀@r²SCAN quasiparticle energies with their ground state (16 atoms, 2 k-points, 2,220 bands, 165 eV screening cutoff): 19 min on 60 vCPUs (Intel Xeon).", "Together these used 28 vCPU-hours."]}}